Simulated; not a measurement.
{"series": "A molecule breaks one of a surface atom's bonds (the etchant: HF; the proton's relay: NH₃; the surface: amorphous SiO₂ with 4.1 OH per nm²; the site: 3; the bond: to *O (a back bond); the atom's bonds to the solid: 3)", "what_changes": "the atom's end groups", "about": "These values are gathered from the members' own records, and the series may have further members that aren't given here. A pair of members is compared in the methods that have both. The methods disagree on it if two put it in opposite orders, each by more than any stated margin, and it's otherwise too close to tell if one is within that margin. Signs are counted likewise. A percentage is null where the mean size is within the margin. Agreement between methods doesn't show that they're right.", "quantities": [{"quantity": "the barrier from the lowest earlier minimum on the surface to the saddle, in eV", "methods_and_checks": ["Plane-wave PAW DFT on slabs in the DFT code, with no zero-point terms. A learned potential proposed the structures, r²SCAN+rVV10 converged them, and any other method is a single point on those. Where 17 saddles from the same search were set against experiments, mostly for small molecules on silicon and metals, r²SCAN+rVV10's energy from the gas was off by 0.38 eV on average (70% of their mean size), and too low in 16. Against seven measured activation energies of eliminations from silanes, halodisilanes and germanes in the gas, r²SCAN+rVV10 with zero-point terms was off by 0.18 eV on average (8%), and missed our mark on the changes between like reactions (0.28 eV off, or about 100% of their mean size). On those molecules ωB97M-V (7%) and CCSD(T) (5%) met our marks. The highest step of one atom's removal didn't predict the measured activation energies of eight whole etches of Si and SiO₂, and missed our mark. Three of those, all by halogens or their atoms, had a stage for which no path to a stable product was found, and the other five were off by 0.8 eV on average (about 80%). RPBE has no dispersion term, so can put a state that dispersion binds, as it does a large adsorbed molecule, far too high. The methods' agreement is therefore also counted without it. A value “on a cluster” is a hybrid's on the slab, corrected to the named method on a cluster that is cut from it, and so isn't independent of that hybrid's."], "members": [{"member": "(OH)", "note": "Its own record lists a doubt. Its path starts with one bond already parted, for which no saddle was located. In its adsorbed complex a proton is shared or has passed to a base.", "r²SCAN+rVV10": 0.77, "CCSD(T) on a cluster": 0.78, "HSE06-D3(BJ)": 0.92, "rev-vdW-DF2": 0.9, "RPBE": 1.28, "ωB97M-V": 0.77}, {"member": "F", "note": "Its own record lists a doubt. In its adsorbed complex a proton is shared or has passed to a base.", "r²SCAN+rVV10": 0.56, "CCSD(T) on a cluster": 0.54, "HSE06-D3(BJ)": 0.65, "rev-vdW-DF2": 0.62, "RPBE": 0.8, "ωB97M-V": 0.49}], "agreement": {"margin": 0.03, "all methods but CCSD(T) on a cluster and RPBE": {"on_each_member's_sign": {"agree": 2, "disagree": 0}, "on_each_pair's_order": {"agree": 1, "disagree": 0}}, "all methods": {"on_each_member's_sign": {"agree": 2, "disagree": 0}, "on_each_pair's_order": {"agree": 1, "disagree": 0}}, "HSE06-D3(BJ) against r²SCAN+rVV10": {"on_each_member's_sign": {"agree": 2, "disagree": 0}, "on_each_pair's_order": {"agree": 1, "disagree": 0}, "mean_difference": 0.12, "mean_absolute_difference_as_percent_of_the_mean_size": 18.0, "mean_absolute_difference_in_changes_between_members_as_percent_of_their_mean_size": 28.6}, "rev-vdW-DF2 against r²SCAN+rVV10": {"on_each_member's_sign": {"agree": 2, "disagree": 0}, "on_each_pair's_order": {"agree": 1, "disagree": 0}, "mean_difference": 0.095, "mean_absolute_difference_as_percent_of_the_mean_size": 14.3, "mean_absolute_difference_in_changes_between_members_as_percent_of_their_mean_size": 33.3}, "ωB97M-V against r²SCAN+rVV10": {"on_each_member's_sign": {"agree": 2, "disagree": 0}, "on_each_pair's_order": {"agree": 1, "disagree": 0}, "mean_difference": -0.035, "mean_absolute_difference_as_percent_of_the_mean_size": 5.3, "mean_absolute_difference_in_changes_between_members_as_percent_of_their_mean_size": 33.3}, "CCSD(T) on a cluster against r²SCAN+rVV10": {"on_each_member's_sign": {"agree": 2, "disagree": 0}, "on_each_pair's_order": {"agree": 1, "disagree": 0}, "mean_difference": -0.005, "mean_absolute_difference_as_percent_of_the_mean_size": 2.3, "mean_absolute_difference_in_changes_between_members_as_percent_of_their_mean_size": 14.3}, "RPBE against r²SCAN+rVV10": {"on_each_member's_sign": {"agree": 2, "disagree": 0}, "on_each_pair's_order": {"agree": 1, "disagree": 0}, "mean_difference": 0.375, "mean_absolute_difference_as_percent_of_the_mean_size": 56.4, "mean_absolute_difference_in_changes_between_members_as_percent_of_their_mean_size": 128.6}}}, {"quantity": "the largest rise on the whole way from the reactants to the products, any desorption included, in eV", "methods_and_checks": ["Plane-wave PAW DFT on slabs in the DFT code, with no zero-point terms. A learned potential proposed the structures, r²SCAN+rVV10 converged them, and any other method is a single point on those. Where 17 saddles from the same search were set against experiments, mostly for small molecules on silicon and metals, r²SCAN+rVV10's energy from the gas was off by 0.38 eV on average (70% of their mean size), and too low in 16. Against seven measured activation energies of eliminations from silanes, halodisilanes and germanes in the gas, r²SCAN+rVV10 with zero-point terms was off by 0.18 eV on average (8%), and missed our mark on the changes between like reactions (0.28 eV off, or about 100% of their mean size). On those molecules ωB97M-V (7%) and CCSD(T) (5%) met our marks. The highest step of one atom's removal didn't predict the measured activation energies of eight whole etches of Si and SiO₂, and missed our mark. Three of those, all by halogens or their atoms, had a stage for which no path to a stable product was found, and the other five were off by 0.8 eV on average (about 80%). RPBE has no dispersion term, so can put a state that dispersion binds, as it does a large adsorbed molecule, far too high. The methods' agreement is therefore also counted without it. A value “on a cluster” is a hybrid's on the slab, corrected to the named method on a cluster that is cut from it, and so isn't independent of that hybrid's."], "members": [{"member": "(OH)", "note": "Its own record lists a doubt. Its path starts with one bond already parted, for which no saddle was located. In its adsorbed complex a proton is shared or has passed to a base. It includes the relay's own desorption. In r²SCAN+rVV10 its surface after the step lies 0.75 eV above the lowest product found, so a better way to the gas may need up to that much less.", "r²SCAN+rVV10": 0.91, "CCSD(T) on a cluster": 0.78, "HSE06-D3(BJ)": 1.01, "rev-vdW-DF2": 1.11, "RPBE": 1.28, "ωB97M-V": 0.77}, {"member": "F", "note": "Its own record lists a doubt. In its adsorbed complex a proton is shared or has passed to a base. It includes the relay's own desorption. In r²SCAN+rVV10 its surface after the step lies 0.58 eV above the lowest product found, so a better way to the gas may need up to that much less.", "r²SCAN+rVV10": 0.76, "CCSD(T) on a cluster": 0.68, "HSE06-D3(BJ)": 0.75, "rev-vdW-DF2": 0.78, "RPBE": 0.8, "ωB97M-V": 0.69}], "agreement": {"margin": 0.03, "all methods but CCSD(T) on a cluster and RPBE": {"on_each_member's_sign": {"agree": 2, "disagree": 0}, "on_each_pair's_order": {"agree": 1, "disagree": 0}}, "all methods": {"on_each_member's_sign": {"agree": 2, "disagree": 0}, "on_each_pair's_order": {"agree": 1, "disagree": 0}}, "HSE06-D3(BJ) against r²SCAN+rVV10": {"on_each_member's_sign": {"agree": 2, "disagree": 0}, "on_each_pair's_order": {"agree": 1, "disagree": 0}, "mean_difference": 0.045, "mean_absolute_difference_as_percent_of_the_mean_size": 6.6, "mean_absolute_difference_in_changes_between_members_as_percent_of_their_mean_size": 73.3}, "rev-vdW-DF2 against r²SCAN+rVV10": {"on_each_member's_sign": {"agree": 2, "disagree": 0}, "on_each_pair's_order": {"agree": 1, "disagree": 0}, "mean_difference": 0.11, "mean_absolute_difference_as_percent_of_the_mean_size": 13.2, "mean_absolute_difference_in_changes_between_members_as_percent_of_their_mean_size": 120.0}, "ωB97M-V against r²SCAN+rVV10": {"on_each_member's_sign": {"agree": 2, "disagree": 0}, "on_each_pair's_order": {"agree": 1, "disagree": 0}, "mean_difference": -0.105, "mean_absolute_difference_as_percent_of_the_mean_size": 12.6, "mean_absolute_difference_in_changes_between_members_as_percent_of_their_mean_size": 46.7}, "CCSD(T) on a cluster against r²SCAN+rVV10": {"on_each_member's_sign": {"agree": 2, "disagree": 0}, "on_each_pair's_order": {"agree": 1, "disagree": 0}, "mean_difference": -0.105, "mean_absolute_difference_as_percent_of_the_mean_size": 12.6, "mean_absolute_difference_in_changes_between_members_as_percent_of_their_mean_size": 33.3}, "RPBE against r²SCAN+rVV10": {"on_each_member's_sign": {"agree": 2, "disagree": 0}, "on_each_pair's_order": {"agree": 1, "disagree": 0}, "mean_difference": 0.205, "mean_absolute_difference_as_percent_of_the_mean_size": 24.6, "mean_absolute_difference_in_changes_between_members_as_percent_of_their_mean_size": 220.0}}}, {"quantity": "the saddle's energy from the gas, in eV", "methods_and_checks": ["Plane-wave PAW DFT on slabs in the DFT code, with no zero-point terms. A learned potential proposed the structures, r²SCAN+rVV10 converged them, and any other method is a single point on those. Where 17 saddles from the same search were set against experiments, mostly for small molecules on silicon and metals, r²SCAN+rVV10's energy from the gas was off by 0.38 eV on average (70% of their mean size), and too low in 16. Against seven measured activation energies of eliminations from silanes, halodisilanes and germanes in the gas, r²SCAN+rVV10 with zero-point terms was off by 0.18 eV on average (8%), and missed our mark on the changes between like reactions (0.28 eV off, or about 100% of their mean size). On those molecules ωB97M-V (7%) and CCSD(T) (5%) met our marks. The highest step of one atom's removal didn't predict the measured activation energies of eight whole etches of Si and SiO₂, and missed our mark. Three of those, all by halogens or their atoms, had a stage for which no path to a stable product was found, and the other five were off by 0.8 eV on average (about 80%). RPBE has no dispersion term, so can put a state that dispersion binds, as it does a large adsorbed molecule, far too high. The methods' agreement is therefore also counted without it. A value “on a cluster” is a hybrid's on the slab, corrected to the named method on a cluster that is cut from it, and so isn't independent of that hybrid's."], "members": [{"member": "(OH)", "note": "Its own record lists a doubt. Its path starts with one bond already parted, for which no saddle was located. In its adsorbed complex a proton is shared or has passed to a base.", "r²SCAN+rVV10": -1.06, "CCSD(T) on a cluster": -0.77, "HSE06-D3(BJ)": -0.84, "rev-vdW-DF2": -0.92, "RPBE": 0.08, "ωB97M-V": -0.85}, {"member": "F", "note": "Its own record lists a doubt. In its adsorbed complex a proton is shared or has passed to a base.", "r²SCAN+rVV10": -1.19, "CCSD(T) on a cluster": -0.87, "HSE06-D3(BJ)": -0.98, "rev-vdW-DF2": -1.06, "RPBE": -0.25, "ωB97M-V": -1.0}], "agreement": {"margin": 0.03, "all methods but CCSD(T) on a cluster and RPBE": {"on_each_member's_sign": {"agree": 2, "disagree": 0}, "on_each_pair's_order": {"agree": 1, "disagree": 0}}, "all methods": {"on_each_member's_sign": {"agree": 1, "disagree": 1}, "on_each_pair's_order": {"agree": 1, "disagree": 0}}, "HSE06-D3(BJ) against r²SCAN+rVV10": {"on_each_member's_sign": {"agree": 2, "disagree": 0}, "on_each_pair's_order": {"agree": 1, "disagree": 0}, "mean_difference": 0.215, "mean_absolute_difference_as_percent_of_the_mean_size": 19.1, "mean_absolute_difference_in_changes_between_members_as_percent_of_their_mean_size": 7.7}, "rev-vdW-DF2 against r²SCAN+rVV10": {"on_each_member's_sign": {"agree": 2, "disagree": 0}, "on_each_pair's_order": {"agree": 1, "disagree": 0}, "mean_difference": 0.135, "mean_absolute_difference_as_percent_of_the_mean_size": 12.0, "mean_absolute_difference_in_changes_between_members_as_percent_of_their_mean_size": 7.7}, "ωB97M-V against r²SCAN+rVV10": {"on_each_member's_sign": {"agree": 2, "disagree": 0}, "on_each_pair's_order": {"agree": 1, "disagree": 0}, "mean_difference": 0.2, "mean_absolute_difference_as_percent_of_the_mean_size": 17.8, "mean_absolute_difference_in_changes_between_members_as_percent_of_their_mean_size": 15.4}, "CCSD(T) on a cluster against r²SCAN+rVV10": {"on_each_member's_sign": {"agree": 2, "disagree": 0}, "on_each_pair's_order": {"agree": 1, "disagree": 0}, "mean_difference": 0.305, "mean_absolute_difference_as_percent_of_the_mean_size": 27.1, "mean_absolute_difference_in_changes_between_members_as_percent_of_their_mean_size": 23.1}, "RPBE against r²SCAN+rVV10": {"on_each_member's_sign": {"agree": 1, "disagree": 1}, "on_each_pair's_order": {"agree": 1, "disagree": 0}, "mean_difference": 1.04, "mean_absolute_difference_as_percent_of_the_mean_size": 92.4, "mean_absolute_difference_in_changes_between_members_as_percent_of_their_mean_size": 153.8}}}, {"quantity": "the adsorption energy, in eV", "methods_and_checks": ["Plane-wave PAW DFT on slabs in the DFT code, with no zero-point terms. A learned potential proposed the structures, r²SCAN+rVV10 converged them, and any other method is a single point on those. Where 17 saddles from the same search were set against experiments, mostly for small molecules on silicon and metals, r²SCAN+rVV10's energy from the gas was off by 0.38 eV on average (70% of their mean size), and too low in 16. Against seven measured activation energies of eliminations from silanes, halodisilanes and germanes in the gas, r²SCAN+rVV10 with zero-point terms was off by 0.18 eV on average (8%), and missed our mark on the changes between like reactions (0.28 eV off, or about 100% of their mean size). On those molecules ωB97M-V (7%) and CCSD(T) (5%) met our marks. The highest step of one atom's removal didn't predict the measured activation energies of eight whole etches of Si and SiO₂, and missed our mark. Three of those, all by halogens or their atoms, had a stage for which no path to a stable product was found, and the other five were off by 0.8 eV on average (about 80%). RPBE has no dispersion term, so can put a state that dispersion binds, as it does a large adsorbed molecule, far too high. The methods' agreement is therefore also counted without it. A value “on a cluster” is a hybrid's on the slab, corrected to the named method on a cluster that is cut from it, and so isn't independent of that hybrid's."], "members": [{"member": "(OH)", "note": "Its own record lists a doubt. Its path starts with one bond already parted, for which no saddle was located. In its adsorbed complex a proton is shared or has passed to a base.", "r²SCAN+rVV10": -1.83, "CCSD(T) on a cluster": -1.55, "HSE06-D3(BJ)": -1.76, "rev-vdW-DF2": -1.81, "RPBE": -1.2, "ωB97M-V": -1.63}, {"member": "F", "note": "Its own record lists a doubt. In its adsorbed complex a proton is shared or has passed to a base.", "r²SCAN+rVV10": -1.75, "CCSD(T) on a cluster": -1.41, "HSE06-D3(BJ)": -1.63, "rev-vdW-DF2": -1.68, "RPBE": -1.05, "ωB97M-V": -1.49}], "agreement": {"margin": 0.03, "all methods but CCSD(T) on a cluster and RPBE": {"on_each_member's_sign": {"agree": 2, "disagree": 0}, "on_each_pair's_order": {"agree": 1, "disagree": 0}}, "all methods": {"on_each_member's_sign": {"agree": 2, "disagree": 0}, "on_each_pair's_order": {"agree": 1, "disagree": 0}}, "HSE06-D3(BJ) against r²SCAN+rVV10": {"on_each_member's_sign": {"agree": 2, "disagree": 0}, "on_each_pair's_order": {"agree": 1, "disagree": 0}, "mean_difference": 0.095, "mean_absolute_difference_as_percent_of_the_mean_size": 5.3, "mean_absolute_difference_in_changes_between_members_as_percent_of_their_mean_size": 62.5}, "rev-vdW-DF2 against r²SCAN+rVV10": {"on_each_member's_sign": {"agree": 2, "disagree": 0}, "on_each_pair's_order": {"agree": 1, "disagree": 0}, "mean_difference": 0.045, "mean_absolute_difference_as_percent_of_the_mean_size": 2.5, "mean_absolute_difference_in_changes_between_members_as_percent_of_their_mean_size": 62.5}, "ωB97M-V against r²SCAN+rVV10": {"on_each_member's_sign": {"agree": 2, "disagree": 0}, "on_each_pair's_order": {"agree": 1, "disagree": 0}, "mean_difference": 0.23, "mean_absolute_difference_as_percent_of_the_mean_size": 12.8, "mean_absolute_difference_in_changes_between_members_as_percent_of_their_mean_size": 75.0}, "CCSD(T) on a cluster against r²SCAN+rVV10": {"on_each_member's_sign": {"agree": 2, "disagree": 0}, "on_each_pair's_order": {"agree": 1, "disagree": 0}, "mean_difference": 0.31, "mean_absolute_difference_as_percent_of_the_mean_size": 17.3, "mean_absolute_difference_in_changes_between_members_as_percent_of_their_mean_size": 75.0}, "RPBE against r²SCAN+rVV10": {"on_each_member's_sign": {"agree": 2, "disagree": 0}, "on_each_pair's_order": {"agree": 1, "disagree": 0}, "mean_difference": 0.665, "mean_absolute_difference_as_percent_of_the_mean_size": 37.2, "mean_absolute_difference_in_changes_between_members_as_percent_of_their_mean_size": 87.5}}}, {"quantity": "the reaction energy, in eV", "methods_and_checks": ["Plane-wave PAW DFT on slabs in the DFT code, with no zero-point terms. A learned potential proposed the structures, r²SCAN+rVV10 converged them, and any other method is a single point on those. Where 17 saddles from the same search were set against experiments, mostly for small molecules on silicon and metals, r²SCAN+rVV10's energy from the gas was off by 0.38 eV on average (70% of their mean size), and too low in 16. Against seven measured activation energies of eliminations from silanes, halodisilanes and germanes in the gas, r²SCAN+rVV10 with zero-point terms was off by 0.18 eV on average (8%), and missed our mark on the changes between like reactions (0.28 eV off, or about 100% of their mean size). On those molecules ωB97M-V (7%) and CCSD(T) (5%) met our marks. The highest step of one atom's removal didn't predict the measured activation energies of eight whole etches of Si and SiO₂, and missed our mark. Three of those, all by halogens or their atoms, had a stage for which no path to a stable product was found, and the other five were off by 0.8 eV on average (about 80%). RPBE has no dispersion term, so can put a state that dispersion binds, as it does a large adsorbed molecule, far too high. The methods' agreement is therefore also counted without it. A value “on a cluster” is a hybrid's on the slab, corrected to the named method on a cluster that is cut from it, and so isn't independent of that hybrid's."], "members": [{"member": "(OH)", "note": "Its own record lists a doubt. In its adsorbed complex a proton is shared or has passed to a base. It's to the lowest product found, which is at another bond or site than the path. The path's own is -0.92 eV in r²SCAN+rVV10.", "r²SCAN+rVV10": -1.68, "CCSD(T) on a cluster": -1.61, "HSE06-D3(BJ)": -1.56, "rev-vdW-DF2": -1.55, "RPBE": -1.27, "ωB97M-V": -1.64}, {"member": "F", "note": "Its own record lists a doubt. In its adsorbed complex a proton is shared or has passed to a base. It's to the lowest product found, which is at another bond or site than the path. The path's own is -1.08 eV in r²SCAN+rVV10.", "r²SCAN+rVV10": -1.66, "CCSD(T) on a cluster": -1.59, "HSE06-D3(BJ)": -1.54, "rev-vdW-DF2": -1.53, "RPBE": -1.3, "ωB97M-V": -1.61}], "agreement": {"margin": 0.03, "all methods but CCSD(T) on a cluster and RPBE": {"on_each_member's_sign": {"agree": 2, "disagree": 0}, "on_each_pair's_order": {"agree": 0, "disagree": 0, "too_close_to_tell": 1}}, "all methods": {"on_each_member's_sign": {"agree": 2, "disagree": 0}, "on_each_pair's_order": {"agree": 0, "disagree": 0, "too_close_to_tell": 1}}, "HSE06-D3(BJ) against r²SCAN+rVV10": {"on_each_member's_sign": {"agree": 2, "disagree": 0}, "on_each_pair's_order": {"agree": 0, "disagree": 0, "too_close_to_tell": 1}, "mean_difference": 0.12, "mean_absolute_difference_as_percent_of_the_mean_size": 7.2, "mean_absolute_difference_in_changes_between_members_as_percent_of_their_mean_size": null}, "rev-vdW-DF2 against r²SCAN+rVV10": {"on_each_member's_sign": {"agree": 2, "disagree": 0}, "on_each_pair's_order": {"agree": 0, "disagree": 0, "too_close_to_tell": 1}, "mean_difference": 0.13, "mean_absolute_difference_as_percent_of_the_mean_size": 7.8, "mean_absolute_difference_in_changes_between_members_as_percent_of_their_mean_size": null}, "ωB97M-V against r²SCAN+rVV10": {"on_each_member's_sign": {"agree": 2, "disagree": 0}, "on_each_pair's_order": {"agree": 0, "disagree": 0, "too_close_to_tell": 1}, "mean_difference": 0.045, "mean_absolute_difference_as_percent_of_the_mean_size": 2.7, "mean_absolute_difference_in_changes_between_members_as_percent_of_their_mean_size": null}, "CCSD(T) on a cluster against r²SCAN+rVV10": {"on_each_member's_sign": {"agree": 2, "disagree": 0}, "on_each_pair's_order": {"agree": 0, "disagree": 0, "too_close_to_tell": 1}, "mean_difference": 0.07, "mean_absolute_difference_as_percent_of_the_mean_size": 4.2, "mean_absolute_difference_in_changes_between_members_as_percent_of_their_mean_size": null}, "RPBE against r²SCAN+rVV10": {"on_each_member's_sign": {"agree": 2, "disagree": 0}, "on_each_pair's_order": {"agree": 0, "disagree": 0, "too_close_to_tell": 1}, "mean_difference": 0.385, "mean_absolute_difference_as_percent_of_the_mean_size": 23.1, "mean_absolute_difference_in_changes_between_members_as_percent_of_their_mean_size": null}}}]}